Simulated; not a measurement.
{"formula": "Zr2Nb4C3P3", "space_group": "C2/c", "property": "electric field gradients and quadrupole couplings", "method": {"name": "r²SCAN", "program": "dft", "known_error": "In our tests on 74 crystals, 83 quadrupole couplings of various elements lay typically 10% from the measured ones, and within 25% four times in five, though small ones can be far off."}, "notes": ["The gradients are for atoms at rest. Vzz is the tensor's principal value of largest size. A coupling is the size of eQVzz/h, for the isotope's tabulated quadrupole moment Q (Stone, IAEA, INDC(NDS)-0833, 2021). A site's number counts its element's sites in the structure's order."], "values": {"sites": {"Zr": {"Vzz_1e21_V_per_m2": -3.04, "asymmetry": 0.34, "isotope": "91Zr", "quadrupole_coupling_size_MHz": 13.0, "highest_NQR_line_MHz": 3.8}, "Nb1": {"Vzz_1e21_V_per_m2": -1.35, "asymmetry": 0.26, "Vzz_axis": "at 20° to its shortest bond (to C)", "isotope": "93Nb", "quadrupole_coupling_size_MHz": 10.4, "highest_NQR_line_MHz": 1.73}, "Nb2": {"Vzz_1e21_V_per_m2": -1.43, "asymmetry": 0.24, "Vzz_axis": "at 18° to its shortest bond (to C)", "isotope": "93Nb", "quadrupole_coupling_size_MHz": 11.1, "highest_NQR_line_MHz": 1.84}, "C1": {"Vzz_1e21_V_per_m2": 0.29, "asymmetry": 0.12}, "C2": {"Vzz_1e21_V_per_m2": 0.32, "asymmetry": 0.25}, "P1": {"Vzz_1e21_V_per_m2": 2.19, "asymmetry": 0.19}, "P2": {"Vzz_1e21_V_per_m2": 2.23, "asymmetry": 0.22}}}, "structure": {"cell": {"a": 10.036, "b": 5.799, "c": 12.241, "beta": 105.84}, "sites": [["Zr", "8f", 0.0474, 0.0824, 0.8943], ["Nb", "8f", 0.1163, 0.4156, 0.0986], ["Nb", "8f", 0.2178, 0.4173, 0.4014], ["C", "4c", 0.25, 0.25, 0], ["C", "8f", 0.0843, 0.2532, 0.5], ["P", "4e", 0, 0.5713, 0.25], ["P", "8f", 0.1729, 0.0898, 0.2502]], "relaxed_in": "r²SCAN", "starting_structure": "a calculated one from the Open Quantum Materials Database"}, "ground_state": {"method": "r²SCAN", "program": "dft", "energy_above_hull_meV_per_atom": 16, "magnetic_order": "none"}, "notes_on_the_results": {"notes": ["By Löwdin's projections, Nb1's d orbitals hold 4.11 electrons, and dxy + dx²−y² − (dxz + dyz)/2 − dz² is −0.05, with z along the axis of Vzz; Nb2's d orbitals hold 4.11 electrons, and dxy + dx²−y² − (dxz + dyz)/2 − dz² is −0.05, with z along the axis of Vzz. These counts move charge from anions to cations, so they compare only between sites with like neighbours, and to about 0.03 electron. A positive imbalance makes Vzz more positive, but uneven p orbitals, which aren't counted, often outweigh it.", "At Zr, C1, C2, P1 and P2, a coarser mesh of k-points may change the gradient by up to a quarter, or by 0.04 × 10²¹ V/m² where it is small."]}, "run_times": {"this_property": ["r²SCAN single point with electric field gradients, 2 runs (24 atoms): 18 s (288 k-points) and 38 s (605 k-points) on 16 vCPUs (AMD EPYC).", "r²SCAN single point (24 atoms, 288 k-points): 31 s on 16 vCPUs (AMD EPYC).", "Together these used 23 vCPU-minutes."]}}